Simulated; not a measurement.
{"formula": "MgPtAg", "space_group": "C2/m", "property": "Bader charges", "method": {"name": "r²SCAN, with Bader's analysis of the density", "program": "our DFT code", "known_error": "In our tests on over 100 crystals, our DFT code's and VASP's mean charges of an element differed by 0.01 e in the median, and by about 0.3 e at most, in perchlorates, where our DFT code's match a calculation with all the electrons."}, "notes": ["A Bader charge is not an oxidation state: in a salt it's usually smaller, and in an alloy it also counts how the atoms share the space.", "Our own script averages the atoms' charges, and gives any maximum of the density on a bond between two like atoms of a non-metal or metalloid to those atoms.", "Electrons between the atoms, as in an electride, count as an atom's unless the density has a maximum there.", "The values leave out spin–orbit coupling."], "structure": {"cell": {"a": 14.449, "b": 2.953, "c": 4.687, "beta": 101.93}, "sites": [["Mg", "4i", 0.0773, 0, 0.2915], ["Pt", "4i", 0.4186, 0, 0.205], ["Ag", "4i", 0.249, 0, 0.7501]], "relaxed_in": "r²SCAN", "starting_structure": "a calculated one from the Alexandria database"}, "values": {"mean_charges_e": {"Mg": 1.61, "Pt": -1.45, "Ag": -0.16}, "mean_basin_volumes_Å3": {"Mg": 5.4, "Pt": 25.4, "Ag": 18.1}}, "ground_state": {"method": "r²SCAN", "program": "our DFT code", "energy_above_hull_meV_per_atom": 106, "magnetic_order": "none"}, "run_times": {"this_property": ["Our DFT code, r²SCAN single point with Bader charges (6 atoms, 972 k-points): 30 s on 4 vCPUs (AMD EPYC)."]}}